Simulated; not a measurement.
{"formula": "ZrRhAuZn", "space_group": "I-4m2", "property": "electric field gradients and quadrupole couplings", "method": {"name": "r²SCAN", "program": "dft", "known_error": "These runs use's own PAW data, which differ from the ground state's."}, "notes": ["The gradients are for atoms at rest. Vzz is the tensor's principal value of largest size. A coupling is the size of eQVzz/h, for the isotope's tabulated quadrupole moment Q (Stone, IAEA, INDC(NDS)-0833, 2021).", "Spin–orbit coupling is left out, which can move the gradients at and beside Au. In our tests it moved some heavy elements' by next to nothing, and Bi's in Bi₂Se₃ by over half."], "caution": "Some of these results are doubtful; see the notes after them.", "values": {"sites": {"Zr": {"Vzz_1e21_V_per_m2": -0.18, "asymmetry": 0.0, "isotope": "91Zr", "quadrupole_coupling_size_MHz": 0.759, "highest_NQR_line_MHz": 0.228}, "Rh": {"Vzz_1e21_V_per_m2": -5.41, "asymmetry": 0.0}, "Au": {"Vzz_1e21_V_per_m2": -3.09, "asymmetry": 0.0, "Vzz_axis": "along c", "isotope": "197Au", "quadrupole_coupling_size_MHz": 40.9, "highest_NQR_line_MHz": 20.5}, "Zn": {"Vzz_1e21_V_per_m2": 0.59, "asymmetry": 0.0, "isotope": "67Zn", "quadrupole_coupling_size_MHz": 1.75, "highest_NQR_line_MHz": 0.525}}}, "structure": {"cell": {"a": 4.075, "c": 7.856}, "sites": [["Zr", "2a", 0, 0, 0], ["Rh", "2c", 0, 0.5, 0.25], ["Au", "2d", 0, 0.5, 0.75], ["Zn", "2b", 0, 0, 0.5]], "relaxed_in": "r²SCAN", "starting_structure": "a calculated one from the Alexandria database"}, "ground_state": {"method": "r²SCAN", "program": "dft", "energy_above_hull_meV_per_atom": 78, "magnetic_order": "none"}, "notes_on_the_results": {"notes": ["By Löwdin's projections in the DFT code, Au's d orbitals hold 9.54 electrons, and dxy + dx²−y² − (dxz + dyz)/2 − dz² is −0.02, with z along the axis of Vzz. These counts move charge from anions to cations, so they compare only between sites with like neighbours, and to about 0.03 electron. A positive imbalance makes Vzz more positive, but uneven p orbitals, which aren't counted, often outweigh it.", "The gradient at Au is less sure than the known error says. Those of linear gold(I) were 11 to 38% too small, and those of square-planar gold(III) up to 1.9 mm/s off, most of all where the measured one is near zero.", "At Zr, Rh and Zn, a coarser mesh of k-points may change the gradient by up to a quarter, or by 0.04 × 10²¹ V/m² where it is small."]}, "run_times": {"this_property": ["r²SCAN single point with electric field gradients (4 atoms, 16,000 k-points): 88 s on 4 vCPUs (Intel Xeon).", "r²SCAN single point with electric field gradients on a coarser k-mesh as a check (4 atoms, 6,400 k-points): 80 s on 4 vCPUs (Intel Xeon).", "r²SCAN single point (4 atoms, 3,456 k-points): 46 s on 4 vCPUs (Intel Xeon).", "Together these used 14 vCPU-minutes."]}}